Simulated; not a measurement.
{"formula": "La3RhPd2InSn2", "space_group": "Amm2", "property": "Bader charges", "method": {"name": "r²SCAN, with Bader's analysis of the density", "program": "our DFT code", "known_error": "In our tests on over 100 crystals, our DFT code's and VASP's mean charges of an element differed by 0.01 e in the median, and by about 0.3 e at most, in perchlorates, where our DFT code's match a calculation with all the electrons."}, "notes": ["A Bader charge is not an oxidation state: in a salt it's usually smaller, and in an alloy it also counts how the atoms share the space.", "Our own script averages the atoms' charges, and gives any maximum of the density on a bond between two like atoms of a non-metal or metalloid to those atoms.", "Electrons between the atoms, as in an electride, count as an atom's unless the density has a maximum there.", "The values leave out spin–orbit coupling."], "structure": {"cell": {"a": 4.259, "b": 13.221, "c": 7.601}, "sites": [["La", "2a", 0, 0, 0], ["La", "4d", 0, 0.2059, 0.3824], ["Rh", "2a", 0, 0, 0.6043], ["Pd", "4e", 0.5, 0.167, 0.0874], ["In", "2b", 0.5, 0, 0.3485], ["Sn", "4e", 0.5, 0.1221, 0.7072]], "relaxed_in": "r²SCAN", "starting_structure": "a calculated one from the Open Quantum Materials Database"}, "values": {"mean_charges_e": {"La": 1.44, "Rh": -1.1, "Pd": -1.23, "In": -0.15, "Sn": -0.29}, "mean_basin_volumes_Å3": {"La": 22.4, "Rh": 22.0, "Pd": 25.4, "In": 23.8, "Sn": 25.1}}, "ground_state": {"method": "r²SCAN", "program": "our DFT code", "energy_above_hull_meV_per_atom": 7, "magnetic_order": "none"}, "run_times": {"this_property": ["Our DFT code, r²SCAN single point with Bader charges (9 atoms, 420 k-points): 64 s on 4 vCPUs (AMD EPYC)."]}}